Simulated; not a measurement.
{"formula": "Ta2MnFe3", "space_group": "P6_3/mmc", "property": "Bader charges", "method": {"name": "r²SCAN, with Bader's analysis of the density", "program": "our DFT code", "known_error": "In our tests on over 100 crystals, our DFT code's and VASP's mean charges of an element differed by 0.01 e in the median, and by about 0.3 e at most, in perchlorates, where our DFT code's match a calculation with all the electrons."}, "notes": ["A Bader charge is not an oxidation state: in a salt it's usually smaller, and in an alloy it also counts how the atoms share the space.", "Our own script averages the atoms' charges, and gives any maximum of the density on a bond between two like atoms of a non-metal or metalloid to those atoms.", "Electrons between the atoms, as in an electride, count as an atom's unless the density has a maximum there.", "The values leave out spin–orbit coupling.", "The remaining notes are on the crystal's structure and ground state.", "r²SCAN puts the magnetic metals Cr, Fe and Co too low in energy beside many of their compounds, so one that has been made can seem unstable, most of all where that element is among its competing phases.", "r²SCAN can give a metal moments that are too large, or that the real one lacks, and can choose the wrong order."], "caution": "The crystal's structure or ground state is in some doubt; see the notes after the results.", "structure": {"cell": {"a": 4.84, "c": 7.99}, "sites": [["Ta", "4f", "1/3", "2/3", 0.0609], ["Mn", "2a", 0, 0, 0], ["Fe", "6h", 0.83, 0.66, 0.25]], "relaxed_in": "r²SCAN", "starting_structure": "a calculated one from the Alexandria database"}, "values": {"mean_charges_e": {"Ta": 0.78, "Mn": -0.17, "Fe": -0.47}, "mean_basin_volumes_Å3": {"Ta": 15.3, "Mn": 12.2, "Fe": 12.7}}, "ground_state": {"method": "r²SCAN", "program": "our DFT code", "energy_above_hull_meV_per_atom": 26, "magnetic_order": "ferrimagnetic"}, "notes_on_the_results": {"notes": ["The remaining notes are on the crystal's structure and ground state.", "A non-collinear magnetic order, of which none was calculated, is likely to be lower.", "In its magnetic order, a distortion shifts atoms by up to 0.04 Å, which is averaged out in the structure that is given."]}, "run_times": {"this_property": ["Our DFT code, r²SCAN single point with Bader charges (12 atoms, 700 k-points, spin-polarised): 66 s on 16 vCPUs (Intel Xeon)."]}}